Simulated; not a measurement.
{"formula": "Ba5P2O2", "space_group": "Fmmm", "property": "electric field gradients and quadrupole couplings", "method": {"name": "r²SCAN+rVV10", "program": "dft", "known_error": "In our tests on 74 crystals, 83 quadrupole couplings of various elements lay typically 10% from the measured ones, and within 25% four times in five, though small ones can be far off."}, "notes": ["The gradients are for atoms at rest. Vzz is the tensor's principal value of largest size. A coupling is the size of eQVzz/h, for the isotope's tabulated quadrupole moment Q (Stone, IAEA, INDC(NDS)-0833, 2021). A site's number counts its element's sites in the structure's order."], "caution": "The crystal's structure or ground state is in some doubt; see the notes after the results.", "values": {"sites": {"Ba1": {"Vzz_1e21_V_per_m2": -16.9, "asymmetry": 0.15, "isotope": "137Ba", "quadrupole_coupling_size_MHz": 96.2, "highest_NQR_line_MHz": 48.3}, "Ba2": {"Vzz_1e21_V_per_m2": -9.95, "asymmetry": 0.39, "isotope": "137Ba", "quadrupole_coupling_size_MHz": 56.8, "highest_NQR_line_MHz": 29.1}, "Ba3": {"Vzz_1e21_V_per_m2": -17.2, "asymmetry": 0.17, "isotope": "137Ba", "quadrupole_coupling_size_MHz": 98.2, "highest_NQR_line_MHz": 49.3}, "Ba4": {"Vzz_1e21_V_per_m2": -17.9, "asymmetry": 0.39, "isotope": "137Ba", "quadrupole_coupling_size_MHz": 102, "highest_NQR_line_MHz": 52.4}, "P": {"Vzz_1e21_V_per_m2": -1.55, "asymmetry": 0.15}, "O1": {"Vzz_1e21_V_per_m2": 4.33, "asymmetry": 0.01, "Vzz_axis": "at 89° to its shortest bond (to Ba)", "isotope": "17O", "quadrupole_coupling_size_MHz": 2.68, "highest_NQR_line_MHz": 0.804}, "O2": {"Vzz_1e21_V_per_m2": -1.2, "asymmetry": 0.61, "Vzz_axis": "along c", "isotope": "17O", "quadrupole_coupling_size_MHz": 0.74, "highest_NQR_line_MHz": 0.209}}}, "structure": {"cell": {"a": 10.27, "b": 10.422, "c": 20.815}, "sites": [["Ba", "8f", 0.25, 0.25, 0.25], ["Ba", "8h", 0, 0.1746, 0], ["Ba", "8i", 0, 0, 0.2335], ["Ba", "16n", 0.2157, 0, 0.3905], ["P", "16m", 0, 0.2288, 0.3559], ["O", "8d", 0.25, 0, 0.25], ["O", "8g", 0.1763, 0, 0]], "relaxed_in": "r²SCAN+rVV10", "starting_structure": "a calculated one from the Alexandria database"}, "ground_state": {"method": "r²SCAN+rVV10", "program": "dft", "energy_above_hull_meV_per_atom": 30, "magnetic_order": "none"}, "notes_on_the_results": {"notes": ["By Löwdin's projections, O1's p orbital along the axis of Vzz holds 1.62 electrons, and the two across it 1.68 each on average; O2's p orbital along the axis of Vzz holds 1.66 electrons, and the two across it 1.65 each on average. These counts move charge from anions to cations, so they compare only between sites with like neighbours, and to about 0.03 electron. In our tests an imbalance of under 0.2 electron followed the gradient poorly.", "The remaining notes are on the crystal's structure and ground state.", "Another structure of this formula, one from Alexandria in space group Ima2, lies 10 meV per atom below the crystal.", "At its size, the gap in r²SCAN+rVV10 is typically 20 to 40% too narrow, by our tests, and can be under half the real one."]}, "run_times": {"this_property": ["r²SCAN+rVV10 single point with electric field gradients (18 atoms, 75 k-points): 13 s on 16 vCPUs (AMD EPYC).", "r²SCAN+rVV10 single point (18 atoms, 75 k-points): 19 s on 16 vCPUs (AMD EPYC).", "Together these used 8.5 vCPU-minutes."]}}